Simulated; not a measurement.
{"formula": "Fe2Ge3", "space_group": "R-3c", "property": "optical response and colour of a metal", "method": {"name": "r²SCAN", "program": "dft", "known_error": "In our tests on 21 metals, its reflectance near 633 nm missed the measured one by 4 percentage points in the median, but by 19 to 28 in copper, TiN and AuAl₂, and in an earlier test by 38 in VN."}, "notes": ["The spectrum is that of independent particles, without local fields or spin–orbit coupling. The free electrons' damping isn't calculated, but taken as 0.1 eV. The transitions between bands are smeared by 0.1 eV, and their lifetimes, which would smooth peaks and dips, are left out.", "A reflectance is a flat surface's at normal incidence, and the colour is that of its mirror reflection in daylight. They and ε are means over polarisations. The film is free-standing and has that mean ε, and the sunlight is AM1.5G. The sphere is far smaller than the wavelength, and a value for a range is a mean over photon energy.", "These are the figures of the magnetic order that is given, and can change much with that order. The plasma energy and colour can be far off if the moments are false.", "The lowest plasmon is taken as the first energy at which ε₁ rises through zero with an ε₂ under 2, or under 5 if that zero is sharp. The strongest peak of energy loss can lie far higher. Over 8 eV ε₁ often grazes zero, so the plasmon can be many eV wide, and another zero could have counted. Its energy hasn't been tested against measurement.", "The remaining notes are on the crystal's structure and ground state.", "r²SCAN puts the magnetic metals Cr, Fe and Co too low in energy beside many of their compounds, so one that has been made can seem unstable, most of all where that element is among its competing phases.", "r²SCAN can give a metal moments that are too large, or that the real one lacks, and can choose the wrong order."], "caution": "The crystal's structure or ground state is in some doubt; see the notes after the results.", "structure": {"cell": {"a": 5.466, "c": 18.036}, "sites": [["Fe", "12c", 0, 0, 0.1696], ["Ge", "18e", 0.3549, 0, 0.25]], "relaxed_in": "r²SCAN", "starting_structure": "a calculated one from the Open Quantum Materials Database"}, "values": {"unscreened_plasma_energy_of_free_electrons_eV": 1.89, "least_unscreened_plasma_energy_over_polarisations_eV": 1.57, "polarisation_of_plasmon_and_onset": "across c", "lowest_plasmon_eV": 18.38, "interband_onset_eV": null, "reflectance_percent": {"450 nm": 54, "550 nm": 53, "633 nm": 53, "650 nm": 52}, "permittivity_at_633_nm": {"ε1": 20, "ε2": 25}, "interband_ε2": {"0.5 eV": 25, "0.75 eV": 19, "1 eV": 20, "1.25 eV": 17, "1.5 eV": 18, "2 eV": 26, "3 eV": 21, "5 eV": 13}, "colour_CIELAB": {"L*": 78, "a*": 0, "b*": 0, "C*": 1}, "sunlight_absorbed_by_an_opaque_piece_percent": 49, "daylight_through_a_10_nm_film_percent": 16, "width_of_hyperbolic_range_eV": 0.0, "absorption_of_a_small_sphere_in_water_um2_per_um3": {"400 to 700 nm": 8.1, "700 to 1350 nm": 2.9}, "mean_interband_ε2_from_800_to_2500_nm": 19}, "ground_state": {"method": "r²SCAN", "program": "dft", "energy_above_hull_meV_per_atom": 243, "magnetic_order": "antiferromagnetic"}, "notes_on_the_results": {"notes": ["The free electrons' plasma energy is 1.89 eV (2.0 across c and 1.6 along c). The plasmon is given for light polarised across c, where the crystal conducts best. That polarisation's ε₁ first rises through zero at 0.29 eV, but with an ε₂ of 44 that is too damped to count as a plasmon. The lowest zero that is sharp, or has little loss, is the plasmon at 18.38 eV.", "Up to 8 eV, the mean ε₂ of the transitions between bands has a local peak of 27 at 2.1 eV. For light polarised across c, the ε₂ of the transitions between bands is already over 1 at 0.3 eV, the lowest energy that is looked at, so no onset is given. A clear window, in which it stays under 1 just above the plasmon, is looked for only where the plasmon lies under 5 eV.", "At 633 nm, depending on the polarisation, it reflects 54% across c and 50% along c, a contrast of 4 points.", "The absorption of a small sphere of it in water has no strong, clear peak between 0.5 and 5 eV, but rises to 40 μm² per μm³ by 5 eV. The sphere's plasmon needs ε₁ near −3.5 and a small ε₂.", "From 3.72 eV to 3.92 eV, ε₁ is negative for one polarisation and positive for another. But to count as hyperbolic it has to be larger in size than ε₂ in both, and no such range is 0.05 eV wide. Within that stretch it comes nearest at 3.85 eV, where ε is 1.1 + 21i across c and −1.0 + 22i along c.", "The remaining notes are on the crystal's structure and ground state.", "Another structure of this formula, one built by analogy with a form of Ru₂Ge₃, in space group Pcca, lies 99 meV per atom below the crystal."]}, "run_times": {"this_property": ["r²SCAN single point with independent-particle optics (10 atoms, 675 k-points, 144 bands, k·p interpolation between the k-points, spin-polarised): 82 s on 16 vCPUs (AMD EPYC)."]}}